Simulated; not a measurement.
{"series": "Responses to fields and strains: ZrO2 with n V on cation sites and n N on anion sites, in a cell of 32 formula units, stress-free", "what_changes": "the number n", "about": "These values are gathered from the members' own records, and the series may have further members that aren't given here. A pair of members is compared in the methods that have both. The methods disagree on it if two put it in opposite orders, each by more than any stated margin, and it's otherwise too close to tell if one is within that margin. Signs are counted likewise. A percentage is null where the mean size is within the margin. Agreement between methods doesn't show that they're right.", "quantities": [{"quantity": "the polar phase's mean static permittivity", "methods_and_checks": ["DFT, for one domain at 0 K, from structures that the learned potential PET-MAD proposed. Each functional has its own relaxations. Against measurements, the static permittivity of stress-free cells in r²SCAN+rVV10 had errors of −31 to +145% (8 values) in HfO2 and its alloys and −11 to +27% (6 values) in ZrO2 and its alloys."], "members": [{"member": "n = 0 (Zr32O64)", "r²SCAN+rVV10": 25.0, "r²SCAN": 25.8, "PBEsol": 26.4, "LDA": 24.5, "HSE06": 24.8}, {"member": "n = 1 (Zr31VO63N)", "r²SCAN+rVV10": 25.9, "r²SCAN": 26.8, "PBEsol": 27.4, "LDA": 26.7, "HSE06": 25.5}, {"member": "n = 2 (Zr30V2O62N2)", "r²SCAN+rVV10": 26.9, "r²SCAN": 27.9, "PBEsol": 28.5, "LDA": 27.5, "HSE06": 26.4}, {"member": "n = 4 (Zr28V4O60N4)", "note": "In r²SCAN+rVV10, r²SCAN and HSE06 the polar cell lies 26 to 30% of the way from the pure phase to the tetragonal phase, so its piezoelectric constants can be far from an undistorted one's. Of two searches for the stress-free polar phase, before any neutral vacancy was added, the less distorted cell was kept, which lay 26% of the way to another phase or variant. The other, at 28%, was 5 meV per formula unit lower in r²SCAN+rVV10.", "r²SCAN+rVV10": 29.6, "r²SCAN": 29.8, "PBEsol": 31.0, "LDA": 31.8, "HSE06": 28.4}], "agreement": {"margin": 0.3, "all methods": {"on_each_member's_sign": {"agree": 4, "disagree": 0}, "on_each_pair's_order": {"agree": 6, "disagree": 0}}, "r²SCAN against r²SCAN+rVV10": {"on_each_member's_sign": {"agree": 4, "disagree": 0}, "on_each_pair's_order": {"agree": 6, "disagree": 0}, "mean_difference": 0.725, "mean_absolute_difference_as_percent_of_the_mean_size": 2.7, "mean_absolute_difference_in_changes_between_members_as_percent_of_their_mean_size": 16.9}, "PBEsol against r²SCAN+rVV10": {"on_each_member's_sign": {"agree": 4, "disagree": 0}, "on_each_pair's_order": {"agree": 6, "disagree": 0}, "mean_difference": 1.47, "mean_absolute_difference_as_percent_of_the_mean_size": 5.5, "mean_absolute_difference_in_changes_between_members_as_percent_of_their_mean_size": 4.7}, "LDA against r²SCAN+rVV10": {"on_each_member's_sign": {"agree": 4, "disagree": 0}, "on_each_pair's_order": {"agree": 6, "disagree": 0}, "mean_difference": 0.775, "mean_absolute_difference_as_percent_of_the_mean_size": 3.8, "mean_absolute_difference_in_changes_between_members_as_percent_of_their_mean_size": 56.1}, "HSE06 against r²SCAN+rVV10": {"on_each_member's_sign": {"agree": 4, "disagree": 0}, "on_each_pair's_order": {"agree": 6, "disagree": 0}, "mean_difference": -0.575, "mean_absolute_difference_as_percent_of_the_mean_size": 2.1, "mean_absolute_difference_in_changes_between_members_as_percent_of_their_mean_size": 20.9}}}, {"quantity": "the polar phase's e33, in C/m²", "methods_and_checks": ["DFT, for one domain at 0 K, from structures that the learned potential PET-MAD proposed. Each functional has its own relaxations. Signs are for an axis along the polarisation, as counted from the fluorite structure. This quantity wasn't checked against measurements in HfO2 or ZrO2."], "members": [{"member": "n = 0 (Zr32O64)", "r²SCAN+rVV10": -1.66, "r²SCAN": -1.48, "PBEsol": -1.56, "LDA": -1.78, "HSE06": -1.41}, {"member": "n = 1 (Zr31VO63N)", "r²SCAN+rVV10": -1.74, "r²SCAN": -1.54, "PBEsol": -1.68, "LDA": -2.4, "HSE06": -1.43}, {"member": "n = 2 (Zr30V2O62N2)", "r²SCAN+rVV10": -1.77, "r²SCAN": -1.59, "PBEsol": -1.71, "LDA": -2.49, "HSE06": -1.46}, {"member": "n = 4 (Zr28V4O60N4)", "note": "In r²SCAN+rVV10, r²SCAN and HSE06 the polar cell lies 26 to 30% of the way from the pure phase to the tetragonal phase, so its piezoelectric constants can be far from an undistorted one's. Of two searches for the stress-free polar phase, before any neutral vacancy was added, the less distorted cell was kept, which lay 26% of the way to another phase or variant. The other, at 28%, was 5 meV per formula unit lower in r²SCAN+rVV10.", "r²SCAN+rVV10": -1.67, "r²SCAN": -1.55, "PBEsol": -1.61, "LDA": -2.27, "HSE06": -1.57}], "agreement": {"margin": 0.015, "all methods": {"on_each_member's_sign": {"agree": 4, "disagree": 0}, "on_each_pair's_order": {"agree": 3, "disagree": 2, "too_close_to_tell": 1}}, "r²SCAN against r²SCAN+rVV10": {"on_each_member's_sign": {"agree": 4, "disagree": 0}, "on_each_pair's_order": {"agree": 4, "disagree": 0, "too_close_to_tell": 2}, "mean_difference": 0.17, "mean_absolute_difference_as_percent_of_the_mean_size": 9.9, "mean_absolute_difference_in_changes_between_members_as_percent_of_their_mean_size": 60.0}, "PBEsol against r²SCAN+rVV10": {"on_each_member's_sign": {"agree": 4, "disagree": 0}, "on_each_pair's_order": {"agree": 5, "disagree": 0, "too_close_to_tell": 1}, "mean_difference": 0.07, "mean_absolute_difference_as_percent_of_the_mean_size": 4.1, "mean_absolute_difference_in_changes_between_members_as_percent_of_their_mean_size": 30.0}, "LDA against r²SCAN+rVV10": {"on_each_member's_sign": {"agree": 4, "disagree": 0}, "on_each_pair's_order": {"agree": 5, "disagree": 0, "too_close_to_tell": 1}, "mean_difference": -0.525, "mean_absolute_difference_as_percent_of_the_mean_size": 30.7, "mean_absolute_difference_in_changes_between_members_as_percent_of_their_mean_size": 465.0}, "HSE06 against r²SCAN+rVV10": {"on_each_member's_sign": {"agree": 4, "disagree": 0}, "on_each_pair's_order": {"agree": 3, "disagree": 2, "too_close_to_tell": 1}, "mean_difference": 0.242, "mean_absolute_difference_as_percent_of_the_mean_size": 14.2, "mean_absolute_difference_in_changes_between_members_as_percent_of_their_mean_size": 172.5}}}, {"quantity": "the polar phase's d33 with its plane clamped, in pm/V", "methods_and_checks": ["DFT, for one domain at 0 K, from structures that the learned potential PET-MAD proposed. Each functional has its own relaxations. Signs are for an axis along the polarisation, as counted from the fluorite structure. This quantity wasn't checked against measurements in HfO2 or ZrO2."], "members": [{"member": "n = 0 (Zr32O64)", "r²SCAN+rVV10": -4.43, "r²SCAN": -3.9, "PBEsol": -4.29, "LDA": -4.76, "HSE06": -3.56}, {"member": "n = 1 (Zr31VO63N)", "r²SCAN+rVV10": -4.71, "r²SCAN": -4.11, "PBEsol": -4.71, "LDA": -7.5, "HSE06": -3.68}, {"member": "n = 2 (Zr30V2O62N2)", "r²SCAN+rVV10": -4.85, "r²SCAN": -4.3, "PBEsol": -4.89, "LDA": -7.71, "HSE06": -3.82}, {"member": "n = 4 (Zr28V4O60N4)", "note": "In r²SCAN+rVV10, r²SCAN and HSE06 the polar cell lies 26 to 30% of the way from the pure phase to the tetragonal phase, so its piezoelectric constants can be far from an undistorted one's. Of two searches for the stress-free polar phase, before any neutral vacancy was added, the less distorted cell was kept, which lay 26% of the way to another phase or variant. The other, at 28%, was 5 meV per formula unit lower in r²SCAN+rVV10.", "r²SCAN+rVV10": -4.55, "r²SCAN": -4.31, "PBEsol": -4.61, "LDA": -7.73, "HSE06": -4.38}], "agreement": {"margin": 0.05, "all methods": {"on_each_member's_sign": {"agree": 4, "disagree": 0}, "on_each_pair's_order": {"agree": 4, "disagree": 2}}, "r²SCAN against r²SCAN+rVV10": {"on_each_member's_sign": {"agree": 4, "disagree": 0}, "on_each_pair's_order": {"agree": 4, "disagree": 1, "too_close_to_tell": 1}, "mean_difference": 0.48, "mean_absolute_difference_as_percent_of_the_mean_size": 10.4, "mean_absolute_difference_in_changes_between_members_as_percent_of_their_mean_size": 77.5}, "PBEsol against r²SCAN+rVV10": {"on_each_member's_sign": {"agree": 4, "disagree": 0}, "on_each_pair's_order": {"agree": 6, "disagree": 0}, "mean_difference": 0.01, "mean_absolute_difference_as_percent_of_the_mean_size": 1.3, "mean_absolute_difference_in_changes_between_members_as_percent_of_their_mean_size": 45.1}, "LDA against r²SCAN+rVV10": {"on_each_member's_sign": {"agree": 4, "disagree": 0}, "on_each_pair's_order": {"agree": 4, "disagree": 1, "too_close_to_tell": 1}, "mean_difference": -2.29, "mean_absolute_difference_as_percent_of_the_mean_size": 49.4, "mean_absolute_difference_in_changes_between_members_as_percent_of_their_mean_size": 607.0}, "HSE06 against r²SCAN+rVV10": {"on_each_member's_sign": {"agree": 4, "disagree": 0}, "on_each_pair's_order": {"agree": 4, "disagree": 2}, "mean_difference": 0.775, "mean_absolute_difference_as_percent_of_the_mean_size": 16.7, "mean_absolute_difference_in_changes_between_members_as_percent_of_their_mean_size": 193.0}}}, {"quantity": "the tetragonal phase's mean static permittivity", "methods_and_checks": ["DFT, for one domain at 0 K, from structures that the learned potential PET-MAD proposed. Each functional has its own relaxations. Against measurements, the static permittivity of stress-free cells in r²SCAN+rVV10 had errors of −31 to +145% (8 values) in HfO2 and its alloys and −11 to +27% (6 values) in ZrO2 and its alloys."], "members": [{"member": "n = 0 (Zr32O64)", "r²SCAN+rVV10": 48.7, "r²SCAN": 56.8, "PBEsol": 51.5, "LDA": 40.2, "HSE06": 52.3}, {"member": "n = 1 (Zr31VO63N)", "r²SCAN+rVV10": 45.8, "r²SCAN": 53.4, "PBEsol": 48.1, "LDA": 37.4, "HSE06": 50.4}, {"member": "n = 2 (Zr30V2O62N2)", "r²SCAN+rVV10": 44.9, "r²SCAN": 49.1, "PBEsol": 49.6, "LDA": 40.4, "HSE06": 48.6}, {"member": "n = 4 (Zr28V4O60N4)", "note": "In every method the tetragonal cell has distorted with the cell's own period, and only 39 to 64% of the Hf and Zr that could have eight bonds keep them. That can halve its permittivity.", "r²SCAN+rVV10": 37.0, "r²SCAN": 37.4, "PBEsol": 36.5, "LDA": 36.8, "HSE06": 34.7}], "agreement": {"margin": 0.4, "all methods": {"on_each_member's_sign": {"agree": 4, "disagree": 0}, "on_each_pair's_order": {"agree": 4, "disagree": 1, "too_close_to_tell": 1}}, "r²SCAN against r²SCAN+rVV10": {"on_each_member's_sign": {"agree": 4, "disagree": 0}, "on_each_pair's_order": {"agree": 6, "disagree": 0}, "mean_difference": 5.07, "mean_absolute_difference_as_percent_of_the_mean_size": 11.5, "mean_absolute_difference_in_changes_between_members_as_percent_of_their_mean_size": 73.6}, "PBEsol against r²SCAN+rVV10": {"on_each_member's_sign": {"agree": 4, "disagree": 0}, "on_each_pair's_order": {"agree": 5, "disagree": 1}, "mean_difference": 2.33, "mean_absolute_difference_as_percent_of_the_mean_size": 5.8, "mean_absolute_difference_in_changes_between_members_as_percent_of_their_mean_size": 44.7}, "LDA against r²SCAN+rVV10": {"on_each_member's_sign": {"agree": 4, "disagree": 0}, "on_each_pair's_order": {"agree": 4, "disagree": 1, "too_close_to_tell": 1}, "mean_difference": -5.4, "mean_absolute_difference_as_percent_of_the_mean_size": 12.2, "mean_absolute_difference_in_changes_between_members_as_percent_of_their_mean_size": 80.0}, "HSE06 against r²SCAN+rVV10": {"on_each_member's_sign": {"agree": 4, "disagree": 0}, "on_each_pair's_order": {"agree": 6, "disagree": 0}, "mean_difference": 2.4, "mean_absolute_difference_as_percent_of_the_mean_size": 8.0, "mean_absolute_difference_in_changes_between_members_as_percent_of_their_mean_size": 57.8}}}, {"quantity": "the monoclinic phase's mean static permittivity", "methods_and_checks": ["DFT, for one domain at 0 K, from structures that the learned potential PET-MAD proposed. Each functional has its own relaxations. Against measurements, the static permittivity of stress-free cells in r²SCAN+rVV10 had errors of −31 to +145% (8 values) in HfO2 and its alloys and −11 to +27% (6 values) in ZrO2 and its alloys."], "members": [{"member": "n = 0 (Zr32O64)", "r²SCAN+rVV10": 19.8, "r²SCAN": 20.1, "PBEsol": 20.6, "LDA": 19.5, "HSE06": 19.2}, {"member": "n = 1 (Zr31VO63N)", "r²SCAN+rVV10": 20.4, "r²SCAN": 20.7, "PBEsol": 21.2, "LDA": 20.1, "HSE06": 19.8}, {"member": "n = 2 (Zr30V2O62N2)", "r²SCAN+rVV10": 20.6, "r²SCAN": 21.0, "PBEsol": 21.5, "LDA": 20.4, "HSE06": 20.1}, {"member": "n = 4 (Zr28V4O60N4)", "r²SCAN+rVV10": 21.3, "r²SCAN": 21.8, "PBEsol": 22.4, "LDA": 26.2, "HSE06": 20.8}], "agreement": {"margin": 0.2, "all methods": {"on_each_member's_sign": {"agree": 4, "disagree": 0}, "on_each_pair's_order": {"agree": 5, "disagree": 0, "too_close_to_tell": 1}}, "r²SCAN against r²SCAN+rVV10": {"on_each_member's_sign": {"agree": 4, "disagree": 0}, "on_each_pair's_order": {"agree": 5, "disagree": 0, "too_close_to_tell": 1}, "mean_difference": 0.375, "mean_absolute_difference_as_percent_of_the_mean_size": 1.8, "mean_absolute_difference_in_changes_between_members_as_percent_of_their_mean_size": 14.9}, "PBEsol against r²SCAN+rVV10": {"on_each_member's_sign": {"agree": 4, "disagree": 0}, "on_each_pair's_order": {"agree": 5, "disagree": 0, "too_close_to_tell": 1}, "mean_difference": 0.9, "mean_absolute_difference_as_percent_of_the_mean_size": 4.4, "mean_absolute_difference_in_changes_between_members_as_percent_of_their_mean_size": 21.3}, "LDA against r²SCAN+rVV10": {"on_each_member's_sign": {"agree": 4, "disagree": 0}, "on_each_pair's_order": {"agree": 5, "disagree": 0, "too_close_to_tell": 1}, "mean_difference": 1.02, "mean_absolute_difference_as_percent_of_the_mean_size": 6.9, "mean_absolute_difference_in_changes_between_members_as_percent_of_their_mean_size": 334.0}, "HSE06 against r²SCAN+rVV10": {"on_each_member's_sign": {"agree": 4, "disagree": 0}, "on_each_pair's_order": {"agree": 5, "disagree": 0, "too_close_to_tell": 1}, "mean_difference": -0.55, "mean_absolute_difference_as_percent_of_the_mean_size": 2.7, "mean_absolute_difference_in_changes_between_members_as_percent_of_their_mean_size": 8.5}}}]}